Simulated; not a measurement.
{"formula": "CuCd2GaTe4", "space_group": "I-42m", "property": "second-order optical susceptibility", "method": {"name": "r²SCAN perturbation theory to third order, for the electrons at low frequency with the ions held, on the structure from r²SCAN+rVV10", "program": "The DFT code, with our own scripts for the figures over directions", "known_error": "In our tests on CdTe, ZnGeP₂, GaAs and ZnO, whose gaps in r²SCAN are under 1.5 eV, the largest entries were 1.2, 1.2, 1.35 and 3.2 times those measured with infrared light (ZnO's by Zu et al., arXiv:2304.14532), and a smaller entry was far rougher."}, "notes": ["The response has local fields but no excitons, and keeps r²SCAN's own gap, which is about 0.8 eV on its k-mesh, though a mesh can miss the band edges.", "d is half of χ⁽²⁾, in Voigt's notation with x, y and z along a, b and c. Symmetry, and Kleinman's at low frequency, gives the entries that aren't listed, and all change sign in the inverted crystal.", "A powder's d is Kurtz and Perry's root mean square over orientations, which ignores phase matching. The largest d is a size, without its sign.", "Copper's filled 3d levels lie too high in r²SCAN, which often makes the gap far too narrow, so the electrons' response may be several times too large.", "A direction in square brackets is a lattice vector's.", "The values leave out spin–orbit coupling.", "The remaining notes are on the crystal's structure and ground state.", "r²SCAN+rVV10 puts Cu's and Ag's filled d levels too high, so such a compound's gap is typically 0.6 to 1.1 eV too narrow, and can close.", "With spin–orbit coupling a gap in r²SCAN+rVV10 is usually too narrow, so it needn't be nearer the real one than the gap without."], "values": {"powder_d_pm_per_V": 101, "largest_d_with_pump_and_harmonic_polarised_alike_pm_per_V": 137, "light_polarised_for_that_d": "along [221]", "d_pm_per_V": {"d14": 119}, "refractive_indices_for_light_polarised": {"across c": 3.086, "along c": 3.054}, "miller_ratio_pm_per_V": 0.166}, "structure": {"cell": {"a": 6.217, "c": 12.656}, "sites": [["Cu", "2a", 0, 0, 0], ["Cd", "4d", 0, 0.5, 0.25], ["Ga", "2b", 0, 0, 0.5], ["Te", "8i", 0.246, 0.246, 0.1125]], "relaxed_in": "r²SCAN+rVV10", "starting_structure": "a calculated one from the Materials Project"}, "ground_state": {"method": "r²SCAN+rVV10", "program": "dft", "energy_above_hull_meV_per_atom": 24, "magnetic_order": "none"}, "notes_on_the_results": {"notes": ["Miller's ratio is the powder's d over the cube of the mean linear susceptibility. The run bounds its own numerical error at 0.03 pm/V in an entry of d."]}, "run_times": {"this_property": ["r²SCAN DFPT Raman tensors and χ⁽²⁾ with their ground state (8 atoms, 4×4×4 k-mesh, 10×10×10 k-mesh for the density and further k-points of its own for the field's response): 22 min on 16 vCPUs (AMD EPYC)."]}}